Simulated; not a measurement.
{"series": "Ta adatoms at steps of Rh", "what_changes": "the step", "about": "These values are gathered from the members' own records, and the series may have further members that aren't given here. A pair of members is compared in the methods that have both. The methods disagree on it if two put it in opposite orders, each by more than any stated margin, and it's otherwise too close to tell if one is within that margin. Signs are counted likewise. A percentage is null where the mean size is within the margin. Agreement between methods doesn't show that they're right.", "quantities": [{"quantity": "energy at the step's foot, from the terrace, in eV", "methods_and_checks": ["Plane-wave PAW in the DFT code. Sites and paths were searched on a learned potential that was corrected to each member's first method, and were converged in every semilocal one, while any hybrid's values are single points. The steps lie only four to six rows apart, and wider terraces weren't tried. That, the slab's thinness and its k-mesh can each move a small value by a large part of itself. It is negative where the step's foot binds the adatom more strongly than the terrace does. It wasn't checked against measurements."], "members": [{"member": "a B step (with a triangular microfacet) of Rh(111)", "note": "Its own record lists a doubt, and the adatom is only metastable on the surface.", "PBEsol": -1.01, "r²SCAN+rVV10": -1.007, "RPBE": -0.829}, {"member": "a close-packed step of Rh(100)", "note": "Its own record lists a doubt.", "PBEsol": -0.476, "r²SCAN+rVV10": -0.46, "RPBE": -0.38}, {"member": "an A step (with a square microfacet) of Rh(111)", "note": "Its own record lists a doubt, and the adatom is only metastable on the surface.", "PBEsol": -1.265, "r²SCAN+rVV10": -1.271, "RPBE": -1.082}], "agreement": {"margin": 0.02, "all methods": {"on_each_member's_sign": {"agree": 3, "disagree": 0}, "on_each_pair's_order": {"agree": 3, "disagree": 0}}, "r²SCAN+rVV10 against PBEsol": {"on_each_member's_sign": {"agree": 3, "disagree": 0}, "on_each_pair's_order": {"agree": 3, "disagree": 0}, "mean_difference": 0.00433, "mean_absolute_difference_as_percent_of_the_mean_size": 0.9, "mean_absolute_difference_in_changes_between_members_as_percent_of_their_mean_size": 2.8}, "RPBE against PBEsol": {"on_each_member's_sign": {"agree": 3, "disagree": 0}, "on_each_pair's_order": {"agree": 3, "disagree": 0}, "mean_difference": 0.153, "mean_absolute_difference_as_percent_of_the_mean_size": 16.7, "mean_absolute_difference_in_changes_between_members_as_percent_of_their_mean_size": 11.0}}}, {"quantity": "adsorption energy at the step's foot, in eV", "methods_and_checks": ["Plane-wave PAW in the DFT code. Sites and paths were searched on a learned potential that was corrected to each member's first method, and were converged in every semilocal one, while any hybrid's values are single points. The steps lie only four to six rows apart, and wider terraces weren't tried. That, the slab's thinness and its k-mesh can each move a small value by a large part of itself. An adsorption energy is from the clean slab and the free atom, and is negative where the atom binds. Against 26 measured adsorption energies of metal atoms, nearly all on metals, r²SCAN+rVV10's median error is 26% (0.53 eV; always guessing the measured median gives 15%), and it binds too strongly in 21. That misses our mark of 10%."], "members": [{"member": "a B step (with a triangular microfacet) of Rh(111)", "note": "Its own record lists a doubt, and the adatom is only metastable on the surface.", "PBEsol": -9.688, "r²SCAN+rVV10": -9.117, "RPBE": -8.078}, {"member": "a close-packed step of Rh(100)", "note": "Its own record lists a doubt.", "PBEsol": -10.055, "r²SCAN+rVV10": -9.497, "RPBE": -8.45}, {"member": "an A step (with a square microfacet) of Rh(111)", "note": "Its own record lists a doubt, and the adatom is only metastable on the surface.", "PBEsol": -10.004, "r²SCAN+rVV10": -9.419, "RPBE": -8.385}], "agreement": {"margin": 0.02, "all methods": {"on_each_member's_sign": {"agree": 3, "disagree": 0}, "on_each_pair's_order": {"agree": 3, "disagree": 0}}, "r²SCAN+rVV10 against PBEsol": {"on_each_member's_sign": {"agree": 3, "disagree": 0}, "on_each_pair's_order": {"agree": 3, "disagree": 0}, "mean_difference": 0.571, "mean_absolute_difference_as_percent_of_the_mean_size": 5.8, "mean_absolute_difference_in_changes_between_members_as_percent_of_their_mean_size": 7.4}, "RPBE against PBEsol": {"on_each_member's_sign": {"agree": 3, "disagree": 0}, "on_each_pair's_order": {"agree": 3, "disagree": 0}, "mean_difference": 1.61, "mean_absolute_difference_as_percent_of_the_mean_size": 16.3, "mean_absolute_difference_in_changes_between_members_as_percent_of_their_mean_size": 3.8}}}, {"quantity": "barrier for hopping along the step's foot, in eV", "methods_and_checks": ["Plane-wave PAW in the DFT code. Sites and paths were searched on a learned potential that was corrected to each member's first method, and were converged in every semilocal one, while any hybrid's values are single points. The steps lie only four to six rows apart, and wider terraces weren't tried. That, the slab's thinness and its k-mesh can each move a small value by a large part of itself. A barrier for hopping is the highest saddle on the lowest route that was found from the adatom's lowest site to a copy of it, less that site's energy. Against 5 measured barriers along steps, r²SCAN+rVV10's median error is 35% (0.27 eV), and against 10 measured Ehrlich–Schwoebel barriers it is 0.15 eV (120% of their mean size), with 0.68 eV the worst. PBEsol's are 39% and 136%, and RPBE's 30% and 98%. Always guessing the median measured value would err by 18% and 0.05 eV (44%), so both miss our marks. It was noticed afterwards that one measured descent probably counts from a trap at the step's brink. Counted so, r²SCAN+rVV10's median error falls to 0.10 eV (85%), which still misses. Real steps have kinks, at which descent can be easier."], "members": [{"member": "a close-packed step of Rh(100)", "note": "Its own record lists a doubt.", "PBEsol": 0.893, "r²SCAN+rVV10": 0.905, "RPBE": 0.832}, {"member": "an A step (with a square microfacet) of Rh(111)", "note": "Its own record lists a doubt, and the adatom is only metastable on the surface.", "PBEsol": 0.702, "r²SCAN+rVV10": 0.69, "RPBE": 0.671}], "agreement": {"margin": 0.02, "all methods": {"on_each_member's_sign": {"agree": 2, "disagree": 0}, "on_each_pair's_order": {"agree": 1, "disagree": 0}}, "r²SCAN+rVV10 against PBEsol": {"on_each_member's_sign": {"agree": 2, "disagree": 0}, "on_each_pair's_order": {"agree": 1, "disagree": 0}, "mean_difference": 0.0, "mean_absolute_difference_as_percent_of_the_mean_size": 1.5, "mean_absolute_difference_in_changes_between_members_as_percent_of_their_mean_size": 12.6}, "RPBE against PBEsol": {"on_each_member's_sign": {"agree": 2, "disagree": 0}, "on_each_pair's_order": {"agree": 1, "disagree": 0}, "mean_difference": -0.046, "mean_absolute_difference_as_percent_of_the_mean_size": 5.8, "mean_absolute_difference_in_changes_between_members_as_percent_of_their_mean_size": 15.7}}}, {"quantity": "Ehrlich–Schwoebel barrier, by a hop, in eV", "methods_and_checks": ["Plane-wave PAW in the DFT code. Sites and paths were searched on a learned potential that was corrected to each member's first method, and were converged in every semilocal one, while any hybrid's values are single points. The steps lie only four to six rows apart, and wider terraces weren't tried. That, the slab's thinness and its k-mesh can each move a small value by a large part of itself. An Ehrlich–Schwoebel barrier is the descent's saddle less that of the terrace's hop. Against 5 measured barriers along steps, r²SCAN+rVV10's median error is 35% (0.27 eV), and against 10 measured Ehrlich–Schwoebel barriers it is 0.15 eV (120% of their mean size), with 0.68 eV the worst. PBEsol's are 39% and 136%, and RPBE's 30% and 98%. Always guessing the median measured value would err by 18% and 0.05 eV (44%), so both miss our marks. It was noticed afterwards that one measured descent probably counts from a trap at the step's brink. Counted so, r²SCAN+rVV10's median error falls to 0.10 eV (85%), which still misses. Real steps have kinks, at which descent can be easier."], "members": [{"member": "a close-packed step of Rh(100)", "note": "Its own record lists a doubt.", "PBEsol": 0.989, "r²SCAN+rVV10": 1.051, "RPBE": 0.857}, {"member": "an A step (with a square microfacet) of Rh(111)", "note": "Its own record lists a doubt, and the adatom is only metastable on the surface.", "PBEsol": 1.125, "r²SCAN+rVV10": 1.175, "RPBE": 1.024}], "agreement": {"margin": 0.02, "all methods": {"on_each_member's_sign": {"agree": 2, "disagree": 0}, "on_each_pair's_order": {"agree": 1, "disagree": 0}}, "r²SCAN+rVV10 against PBEsol": {"on_each_member's_sign": {"agree": 2, "disagree": 0}, "on_each_pair's_order": {"agree": 1, "disagree": 0}, "mean_difference": 0.056, "mean_absolute_difference_as_percent_of_the_mean_size": 5.3, "mean_absolute_difference_in_changes_between_members_as_percent_of_their_mean_size": 8.8}, "RPBE against PBEsol": {"on_each_member's_sign": {"agree": 2, "disagree": 0}, "on_each_pair's_order": {"agree": 1, "disagree": 0}, "mean_difference": -0.116, "mean_absolute_difference_as_percent_of_the_mean_size": 11.0, "mean_absolute_difference_in_changes_between_members_as_percent_of_their_mean_size": 22.8}}}, {"quantity": "Ehrlich–Schwoebel barrier, by exchange, in eV", "methods_and_checks": ["Plane-wave PAW in the DFT code. Sites and paths were searched on a learned potential that was corrected to each member's first method, and were converged in every semilocal one, while any hybrid's values are single points. The steps lie only four to six rows apart, and wider terraces weren't tried. That, the slab's thinness and its k-mesh can each move a small value by a large part of itself. An Ehrlich–Schwoebel barrier is the descent's saddle less that of the terrace's hop. Against 5 measured barriers along steps, r²SCAN+rVV10's median error is 35% (0.27 eV), and against 10 measured Ehrlich–Schwoebel barriers it is 0.15 eV (120% of their mean size), with 0.68 eV the worst. PBEsol's are 39% and 136%, and RPBE's 30% and 98%. Always guessing the median measured value would err by 18% and 0.05 eV (44%), so both miss our marks. It was noticed afterwards that one measured descent probably counts from a trap at the step's brink. Counted so, r²SCAN+rVV10's median error falls to 0.10 eV (85%), which still misses. Real steps have kinks, at which descent can be easier."], "members": [{"member": "a close-packed step of Rh(100)", "note": "Its own record lists a doubt.", "PBEsol": -0.303, "r²SCAN+rVV10": -0.385, "RPBE": -0.413}, {"member": "an A step (with a square microfacet) of Rh(111)", "note": "Its own record lists a doubt, and the adatom is only metastable on the surface.", "PBEsol": 0.094, "r²SCAN+rVV10": 0.096, "RPBE": 0.048}], "agreement": {"margin": 0.02, "all methods": {"on_each_member's_sign": {"agree": 2, "disagree": 0}, "on_each_pair's_order": {"agree": 1, "disagree": 0}}, "r²SCAN+rVV10 against PBEsol": {"on_each_member's_sign": {"agree": 2, "disagree": 0}, "on_each_pair's_order": {"agree": 1, "disagree": 0}, "mean_difference": -0.04, "mean_absolute_difference_as_percent_of_the_mean_size": 21.2, "mean_absolute_difference_in_changes_between_members_as_percent_of_their_mean_size": 21.2}, "RPBE against PBEsol": {"on_each_member's_sign": {"agree": 2, "disagree": 0}, "on_each_pair's_order": {"agree": 1, "disagree": 0}, "mean_difference": -0.078, "mean_absolute_difference_as_percent_of_the_mean_size": 39.3, "mean_absolute_difference_in_changes_between_members_as_percent_of_their_mean_size": 16.1}}}]}